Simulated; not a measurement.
{"formula": "PbTe", "space_group": "Fm-3m", "property": "the optical frequencies, with the atoms that move in each", "method": {"name": "lattice dynamics at Γ, starting from the crystal as relaxed in PBEsol", "program": "our DFT code", "run_in": "PBEsol", "as_run": ["Our DFT code calculated the vibrations at Γ by perturbation theory in PBEsol, for the relaxed crystal."], "in_general": "The harmonic frequencies at the zone centre of the primitive cell are calculated in the ground state's own method and magnetic order, for a metal or an insulator. They leave out the longitudinal shift, anharmonicity and the rest of the zone, so they can't show that a crystal is stable. Against 15 or more crystals' measurements, r²SCAN's and HSE06's highest frequency was typically 2 or 3% off, more if soft. Our DFT code gives the force constants, or VASP the forces on displaced atoms, from which our own scripts take them. The scripts impose the crystal's symmetry and the acoustic sum rule, and find the modes."}, "notes": ["Our DFT code calculated the vibrations at Γ by perturbation theory in PBEsol, for the relaxed crystal."], "structure": {"cell": {"a": 6.442}, "sites": [["Pb", "4a", 0, 0, 0], ["Te", "4b", 0.5, 0.5, 0.5]], "relaxed_in": "PBEsol", "starting_structure": "a measured one from the Crystallography Open Database"}, "values": {"lowest_optical_vibration_at_Γ_in_cm⁻¹": 45, "highest_vibration_at_Γ_without_the_longitudinal_shift_in_cm⁻¹": 45}, "notes_on_the_results": {"notes": ["Optical vibrations at Γ in cm⁻¹: 45 (×3). Its kinetic energy is 62% Te and 38% Pb. In a polar crystal these are the transverse frequencies.", "Each element's frequency in cm⁻¹, if one of its atoms moved in every primitive cell, all in step, with the other atoms held, as a root mean square over sites and directions: Pb 28 and Te 35. The root mean square of all the frequencies at Γ, with the three acoustic ones as zero, is 32 cm⁻¹."]}, "run_times": {"this_calculation": ["Our DFT code, PBEsol DFPT Γ-point phonons with their ground state, 2 runs (2 atoms): 6 s (8×8×8 k-mesh) and 45 s (13×13×13 k-mesh) on 4 vCPUs (Intel Xeon)."]}}